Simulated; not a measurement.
{"formula": "CsMgF3", "space_group": "Pm-3m", "property": "Bader charges", "method": {"name": "r²SCAN, with Bader's analysis of the density", "program": "our DFT code", "known_error": "In our tests on over 100 crystals, our DFT code's and VASP's mean charges of an element differed by 0.01 e in the median, and by about 0.3 e at most, in perchlorates, where our DFT code's match a calculation with all the electrons."}, "notes": ["A Bader charge is not an oxidation state: in a salt it's usually smaller, and in an alloy it also counts how the atoms share the space.", "Our own script averages the atoms' charges, and gives any maximum of the density on a bond between two like atoms of a non-metal or metalloid to those atoms.", "The remaining notes are on the crystal's structure and ground state.", "A real form can lie above another if it is made at high pressure or temperature. DFT can also misrank two forms, as r²SCAN puts rutile above anatase, and hcp Co above bcc.", "The gap of a halide in r²SCAN is typically 25 to 35% too narrow, by our tests."], "caution": "The crystal's structure or ground state is in some doubt; see the notes after the results.", "structure": {"cell": {"a": 4.193}, "sites": [["Cs", "1a", 0, 0, 0], ["Mg", "1b", 0.5, 0.5, 0.5], ["F", "3c", 0, 0.5, 0.5]], "relaxed_in": "r²SCAN", "starting_structure": "a calculated one from the Materials Project"}, "values": {"mean_charges_e": {"Cs": 0.9, "Mg": 1.8, "F": -0.9}, "mean_basin_volumes_Å3": {"Cs": 26.8, "Mg": 5.0, "F": 14.0}}, "ground_state": {"method": "r²SCAN", "program": "our DFT code", "energy_above_hull_meV_per_atom": 48, "magnetic_order": "none"}, "notes_on_the_results": {"notes": ["The remaining notes are on the crystal's structure and ground state.", "Another structure of this formula, one from Alexandria in space group R-3m, lies 47 meV per atom below the crystal."]}, "run_times": {"this_property": ["Our DFT code, r²SCAN single point with Bader charges (5 atoms, 500 k-points): 4 s on 4 vCPUs (AMD EPYC)."]}}